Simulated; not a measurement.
{"material": "amorphous Zr₅₁Si₂₈Ti₁₆P₅", "nominal_atomic_percent": {"P": 5.0, "Si": 28.0, "Ti": 16.0, "Zr": 51.0}, "how_its_cells_were_made": "The learned potential PET-MAD-S 1.6 cooled 6 melts of about 100 atoms (starting temperature 2500 to 2900 K) at 27 to 32 K/ps, with its pressure corrected to DFT's, to 45% of their starting temperature, and then to 300 K in a few ps. VASP, in r²SCAN at one k-point, without spin, then relaxed each glass's atoms and volume at 0 K. So fast a quench leaves more disorder than a real glass has, and the composition may really crystallise or unmix.", "cell": "Number 3 of 6. One cell's values scatter about the glass's.", "atoms_in_the_cell": {"P": 4, "Si": 28, "Ti": 16, "Zr": 51}, "structure": {"method": "A learned potential's quench, relaxed in r²SCAN by VASP.", "cubic_cell_side_angstrom": 12.342, "positions_angstrom": {"P": [[3.17, 7.75, 11.82], [7.14, 2.3, 10.64], [9.11, 9.01, 10.18], [1.51, 2.59, 5.88]], "Si": [[1.78, 5.39, 1.73], [10.23, 6.15, 0.36], [10.52, 0.03, 9.21], [1.09, 10.64, 12.15], [3.87, 4.6, 9.13], [4.32, 8.33, 8.22], [6.13, 9.58, 10.35], [6.96, 4.06, 3.37], [3.64, 0.33, 9.88], [12.01, 2.96, 2.65], [0.09, 6.19, 5.36], [0.3, 4.85, 9.97], [2.13, 12.09, 2.49], [7.85, 5.69, 7.05], [0.62, 9.25, 10.08], [8.89, 6.08, 9.19], [0.19, 7.56, 7.56], [4.97, 3.79, 4.73], [0.23, 11.42, 6.61], [9.54, 7.63, 3.91], [5.04, 1.38, 1.5], [9.11, 9.4, 6.4], [9.42, 2.46, 5.9], [1.67, 2.1, 11.54], [7.13, 0.5, 6.94], [4.2, 8.78, 3.34], [5.76, 5.22, 12.15], [10.1, 11.48, 1.39]], "Ti": [[2.32, 2.55, 9.18], [4.95, 6.93, 10.34], [3.12, 12.32, 0.1], [7.46, 7.67, 5.38], [5.03, 8.94, 5.77], [10.12, 6.98, 6.73], [6.92, 3.33, 6.42], [11.64, 3.64, 5.09], [3.71, 3.34, 6.85], [6.86, 8.84, 2.98], [4.9, 12.17, 5.78], [9.72, 3.68, 1.65], [7.07, 10.67, 5.49], [9.35, 4.23, 11.04], [2.78, 9.62, 1.4], [10.14, 8.54, 1.52]], "Zr": [[9.23, 10.39, 3.72], [2.55, 0.51, 7.22], [4.23, 6.82, 1.51], [9.76, 12.04, 6.24], [2.21, 4.63, 4.35], [5.42, 1.82, 8.54], [7.52, 12.3, 1.86], [7.72, 7.13, 11.42], [10.32, 4.37, 7.79], [5.3, 9.38, 0.55], [2.55, 7.32, 6.11], [9.96, 1.27, 3.33], [5.13, 5.96, 7.07], [10.99, 9.77, 8.29], [5.31, 6.4, 4.12], [2.28, 2.47, 1.7], [6.0, 12.25, 11.39], [0.02, 10.23, 2.37], [11.82, 9.04, 5.28], [11.46, 5.91, 2.81], [9.26, 1.05, 11.8], [12.27, 0.78, 0.83], [5.19, 10.95, 8.13], [3.48, 1.53, 4.29], [7.15, 2.98, 0.8], [0.35, 0.7, 4.31], [2.72, 4.99, 11.58], [4.48, 2.66, 11.4], [6.94, 1.5, 4.24], [1.16, 4.77, 7.46], [12.15, 4.15, 0.19], [0.67, 7.7, 0.24], [4.93, 11.35, 2.95], [7.27, 8.15, 8.26], [0.89, 12.09, 9.81], [10.88, 10.54, 11.35], [2.39, 10.53, 4.69], [9.02, 4.93, 4.71], [8.07, 10.04, 0.11], [4.6, 4.07, 2.05], [11.1, 7.16, 10.11], [3.3, 9.97, 10.5], [8.15, 11.16, 8.98], [1.67, 7.69, 3.35], [7.85, 6.18, 1.99], [8.76, 1.95, 8.62], [11.82, 1.67, 7.32], [2.14, 7.05, 9.42], [2.06, 9.79, 7.72], [6.72, 4.63, 9.44], [11.57, 2.36, 10.15]]}}, "density": {"method": "The volume that VASP's r²SCAN gave after the learned potential's quench.", "known_error": "Against 31 measured amorphous metals it was 3% high on average, and its root-mean-square error in a change was 9%.", "g_per_cm3": 5.59}, "resistivity": {"method": "Calculated by the Kubo–Greenwood formula, in r²SCAN without spin, by our plane-wave PAW DFT code, at 500 eV on a shifted 3×3×3 mesh. The formula's delta function is broadened to a half-width of 0.1 eV at 1/e of its height. The conductivity is averaged over the axes. The structure is VASP's relaxed one, with no thermal motion, so the temperature enters only by the Fermi function. Spin–orbit coupling, localisation beyond the cell, and a real sample's impurities, voids and surfaces are left out.", "known_error": "It narrowly missed our bar on 93 measured amorphous metals with under 40% of Mn, Fe and Co. It was about 10% low on average, and the root-mean-square error of the logarithm was 26% (32% among films), against 53% for one constant. By a split made afterwards, the 71 that are based on transition metals give 21% against 28%, with 83% of clearly different pairs in the right order, where our bar is 85%. All ten that measure over 300 µΩ cm came out at 0.4 to 0.7 of that. Only one of the 93 held nitrogen, and none was a boride or phosphide of an early transition metal.", "cautions": ["Some of these results are doubtful; see the notes after them."], "at_300_k_microohm_cm": 217.0, "at_other_broadenings_microohm_cm": {"0.05 eV": 225.0, "0.2 eV": 208.0, "0.4 eV": 197.0}, "notes_on_the_results": {"cautions": ["In this cell, the program found no broadening at which the conductivity is level at 300 K.", "The ten checked alloys that were calculated at over 200 µΩ cm came out at 0.5 to 1.4 of their measured values, and mostly too low."]}}, "density_of_states": {"method": "Our sums over the same levels, in r²SCAN without spin, by our plane-wave PAW DFT code, each broadened by exp(−x²/s²) with s = 0.15 eV, and counting both spins.", "known_error": "It wasn't checked against measurements. A measured Sommerfeld coefficient is larger than the bare one, by the electrons' coupling to vibrations and spins.", "at_the_fermi_level_per_ev_and_atom": 0.76}, "run_times": ["r²SCAN ground state and Kubo–Greenwood sums in our DFT code (99 atoms): 224 s on 16 vCPUs (AMD EPYC)."]}